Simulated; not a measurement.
{"formula": "Cd2SeS", "space_group": "P3m1", "property": "surface energy and band edges", "of": {"face": "(2 0 -2 1)", "terminations": ["Cd, with Se at 1.09 Å beneath it as cut", "Cd, with S at 0.65 Å beneath it as cut"]}, "method": {"name": "r²SCAN+rVV10 on a slab", "program": "dft"}, "notes": ["The cut isn't flat, but goes round some atoms.", "The cut breaks 5.0 Cd–Se (2.62 to 2.65 Å) and 3.3 Cd–S (2.56 Å) bonds per nm², for the two new faces together.", "The slab's two sides differ, so its energy and stress are their means, and any pair of numbers is in the order of the terminations.", "The slab is bare and stoichiometric. A learned potential (PET-OMat) chose its cut.", "The remaining notes are on the crystal's structure and ground state.", "The gap in r²SCAN+rVV10 is typically 20 to 30% too narrow, by our tests."], "caution": "Some of these results are doubtful; see the notes after them.", "values": {"mean_surface_energy_J_per_m2": null, "ionisation_energy_eV": null, "electron_affinity_eV": null}, "structure": {"cell": {"a": 4.227, "c": 6.896}, "sites": [["Cd", "1a", 0, 0, 0], ["Cd", "1b", "1/3", "2/3", 0.4787], ["Se", "1a", 0, 0, 0.6162], ["S", "1b", "1/3", "2/3", 0.111]], "relaxed_in": "r²SCAN+rVV10", "starting_structure": "a calculated one from the Materials Project", "slab": {"atoms": 40, "thickness_A": 17.7, "surface_cell": {"a": 4.23, "b": 14.43, "gamma": 81.6}}}, "ground_state": {"method": "r²SCAN+rVV10", "program": "dft", "energy_above_hull_meV_per_atom": 7, "magnetic_order": "none"}, "notes_on_the_results": {"notes": ["As cut, the slab has an electric field inside, from a polar cut or from charge that passes between its sides, and it wasn't relaxed. Another termination of this face needn't have one. Such a field tilts a slab's levels, and makes its energy depend on its thickness. So its figures are unreliable, and none is given as a value."], "on_the_method": {"known_error": "None applies, since it gives no value."}}, "run_times": {"this_property": ["The learned potential PET-OMat, first guess at the structure, which DFT may not use (4 atoms): 5 s on 4 vCPUs (AMD EPYC).", "The learned potential PET-OMat, screening and relaxations of candidate slabs, 4 runs (at most 128 atoms): from 32 s (1 face) to 3.5 min (12 faces) on 16 vCPUs (AMD EPYC), summing to 6.5 min.", "r²SCAN+rVV10 relaxation in a fixed cell, 3 runs (cell with vacuum): from 35 s (24 atoms, 12 k-points, 8 steps) to 40 s (40 atoms, 9 k-points, 4 steps) on 16 vCPUs (AMD EPYC), summing to 1.9 min.", "r²SCAN+rVV10 relaxation in a fixed cell (16 atoms, 12 k-points, cell with vacuum, 4 steps): 21 s on 4 vCPUs (AMD EPYC 9R05).", "r²SCAN+rVV10 single point, 11 runs: from 19 s (24 atoms, 15 k-points, cell with vacuum) to 3.5 min (64 atoms, 42 k-points, cell with vacuum) on 16 vCPUs, summing to 15 min.", "r²SCAN+rVV10 single point, 8 runs: from 5 s (4 atoms, 105 k-points) to 90 s (4 atoms, 1,924 k-points) on 4 vCPUs, summing to 3.6 min.", "r²SCAN+rVV10 single point with band energies, 2 runs (cell with vacuum): 40 s (24 atoms, 15 k-points, bands at 26 k-points) and 67 s (40 atoms, 9 k-points, bands at 20 k-points) on 16 vCPUs (AMD EPYC).", "r²SCAN+rVV10 single point with band energies, 2 runs (4 atoms, bands at 1 k-point): 6 s (75 k-points) and 7 s (196 k-points) on 4 vCPUs (AMD EPYC).", "HSE06 single point (4 atoms, 196 k-points): 19 s on 16 vCPUs (Intel Xeon).", "HSE06 single point, 2 runs (cell with vacuum): 1.7 min (16 atoms, 6 k-points) and 7.4 min (28 atoms, 4 k-points) on 16 vCPUs (AMD EPYC).", "Together these used 9.5 vCPU-hours.", "These runs were for 5 cuts of its faces together."]}}